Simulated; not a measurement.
{"formula": "LaSc5Ru6", "space_group": "Immm", "property": "Mössbauer parameters", "of": {"nucleus": "99Ru"}, "method": {"name": "r²SCAN", "program": "dft", "known_error": "In our tests its isomer shifts missed 11 measured ones by 0.06 mm/s on average, of a range of 1.9."}, "notes": ["The parameters are for atoms at rest. Velocities are for the γ ray of 89.4 keV. The coupling is eQVzz, for the excited level's tabulated quadrupole moment Q of +231 mb (Stone, IAEA, INDC(NDS)-0833, 2021). A site's number counts its element's sites in the structure's order.", "The isomer shift is against Ru metal, from the density at the nucleus by a straight line that is fitted to the measured shifts of 11 sites. Four of those are complex ions, which we calculated in salts of our own choice. We haven't compared this nucleus's calculated couplings with measured ones.", "Where the asymmetry is near 1, the signs and Vzz's axis say little."], "values": {"sites": {"Ru1": {"isomer_shift_mm_per_s": -0.19, "quadrupole_coupling_mm_per_s": -0.42, "Vzz_1e21_V_per_m2": -5.41, "asymmetry": 0.81, "Vzz_axis": "along c"}, "Ru2": {"isomer_shift_mm_per_s": -0.17, "quadrupole_coupling_mm_per_s": 0.41, "Vzz_1e21_V_per_m2": 5.26, "asymmetry": 0.18, "Vzz_axis": "along its bonds to La and Sc"}}, "mean_isomer_shift_mm_per_s": -0.18}, "structure": {"cell": {"a": 4.574, "b": 6.486, "c": 13.773}, "sites": [["La", "2a", 0, 0, 0], ["Sc", "2d", 0.5, 0, 0.5], ["Sc", "4i", 0, 0, 0.3344], ["Sc", "4j", 0.5, 0, 0.1748], ["Ru", "4h", 0, 0.248, 0.5], ["Ru", "8l", 0, 0.2516, 0.1678]], "relaxed_in": "r²SCAN", "starting_structure": "a calculated one from the Alexandria database"}, "ground_state": {"method": "r²SCAN", "program": "dft", "energy_above_hull_meV_per_atom": 38, "magnetic_order": "none"}, "notes_on_the_results": {"notes": ["By Löwdin's projections, Ru1's d orbitals hold 7.55 electrons, and dxy + dx²−y² − (dxz + dyz)/2 − dz² is −0.06, with z along the axis of Vzz; Ru2's d orbitals hold 7.57 electrons, and dxy + dx²−y² − (dxz + dyz)/2 − dz² is +0.03, with z along the axis of Vzz. These counts move charge from anions to cations, so they compare only between sites with like neighbours, and to about 0.03 electron. A positive imbalance makes Vzz more positive, but uneven p orbitals, which aren't counted, often outweigh it."]}, "run_times": {"this_property": ["r²SCAN single point with electric field gradients, 2 runs (12 atoms): 12 s (480 k-points) and 18 s (960 k-points) on 16 vCPUs (AMD EPYC).", "r²SCAN single point (12 atoms, 480 k-points): 19 s on 16 vCPUs (Intel Xeon).", "Together these used 13 vCPU-minutes."]}}